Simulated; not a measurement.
{"series": "dissociative adsorption, as the face changes (reaction: Al(CH₃)₃(g) → Al(CH₃)₂* + CH₃*; crystal: 4H-SiC; cover of the other sites: H)", "what_changes": "the face", "about": "These values are gathered from the members' own records, and the series may have further members that aren't given here. A pair of members is compared in the methods that have both. The methods disagree on it if two put it in opposite orders, each by more than any stated margin, and it's otherwise too close to tell if one is within that margin. Signs are counted likewise. A percentage is null where the mean size is within the margin. Agreement between methods doesn't show that they're right.", "quantities": [{"quantity": "the largest rise on the whole way from the reactants to the products, any desorption included, in eV", "methods_and_checks": ["Plane-wave PAW DFT on slabs in the DFT code, with no zero-point terms. A learned potential proposed the structures, r²SCAN+rVV10 converged them, and any other method is a single point on those. This sort of step missed our check against measurements. Against 3 measured activation energies of hydrides' and HCl's sticking on Si(001) and Ge(001), with zero-point terms added and the lowest of our mechanisms for each, r²SCAN+rVV10 was off by 0.33 eV on average (98% of their mean size), and too low in each. On the same structures the error was 0.26 eV (77%) in HSE06-D3(BJ), 0.21 eV (62%) in rev-vdW-DF2, 0.19 eV (57%) in RPBE. An apparent activation energy of sticking is only a rough measure of the saddle's energy from the gas. RPBE has no dispersion term, so can put a state that dispersion binds, as it does a large adsorbed molecule, far too high. The methods' agreement is therefore also counted without it."], "members": [{"member": "(000-1) with bilayer steps, at two neighbouring atoms of a step's edge (bare Si and bare Si)", "note": "No saddle was found. Its own record lists a doubt.", "r²SCAN+rVV10": 0.0}, {"member": "(000-1), at two neighbouring top atoms (bare C and bare C)", "note": "A path with no barrier was found. The rise from the adsorbed complex is unknown."}, {"member": "(0001) with bilayer steps, at two neighbouring atoms of a step's edge (bare C and bare C)", "note": "Its own record lists a doubt.", "r²SCAN+rVV10": 1.16, "HSE06-D3(BJ)": 1.18, "rev-vdW-DF2": 0.8, "RPBE": 1.34}, {"member": "(0001), at two neighbouring top atoms (bare Si and bare Si)", "note": "No saddle was found. Its own record lists a doubt.", "r²SCAN+rVV10": 0.0}, {"member": "(11-20), at two bonded surface atoms (bare Si and bare C)", "note": "A path with no barrier was found. The rise from the adsorbed complex is unknown."}]}, {"quantity": "the adsorption energy, in eV", "methods_and_checks": ["Plane-wave PAW DFT on slabs in the DFT code, with no zero-point terms. A learned potential proposed the structures, r²SCAN+rVV10 converged them, and any other method is a single point on those. This sort of step missed our check against measurements. Against 3 measured activation energies of hydrides' and HCl's sticking on Si(001) and Ge(001), with zero-point terms added and the lowest of our mechanisms for each, r²SCAN+rVV10 was off by 0.33 eV on average (98% of their mean size), and too low in each. On the same structures the error was 0.26 eV (77%) in HSE06-D3(BJ), 0.21 eV (62%) in rev-vdW-DF2, 0.19 eV (57%) in RPBE. An apparent activation energy of sticking is only a rough measure of the saddle's energy from the gas. RPBE has no dispersion term, so can put a state that dispersion binds, as it does a large adsorbed molecule, far too high. The methods' agreement is therefore also counted without it."], "members": [{"member": "(000-1) with bilayer steps, at two neighbouring atoms of a step's edge (bare Si and bare Si)", "note": "Its own record lists a doubt. The program warned of one of its states in RPBE.", "r²SCAN+rVV10": -1.52, "HSE06-D3(BJ)": -1.86, "rev-vdW-DF2": -1.57, "RPBE": -0.49, "ωB97M-V": -1.93}, {"member": "(000-1), at two neighbouring top atoms (bare C and bare C)", "note": "Its own record lists a doubt. One of its states has partly filled levels, and so no true spin state. The program warned of one of its states in HSE06-D3(BJ).", "r²SCAN+rVV10": -0.97, "HSE06-D3(BJ)": -0.76, "rev-vdW-DF2": -1.1, "RPBE": -0.03}, {"member": "(0001) with bilayer steps, at two neighbouring atoms of a step's edge (bare C and bare C)", "note": "Its own record lists a doubt.", "r²SCAN+rVV10": -0.49, "HSE06-D3(BJ)": -0.62, "rev-vdW-DF2": -0.46, "RPBE": 0.2}, {"member": "(0001), at two neighbouring top atoms (bare Si and bare Si)", "note": "Its own record lists a doubt.", "r²SCAN+rVV10": -0.47, "HSE06-D3(BJ)": -0.65, "rev-vdW-DF2": -0.46, "RPBE": 0.31}, {"member": "(11-20), at two bonded surface atoms (bare Si and bare C)", "r²SCAN+rVV10": -0.9, "HSE06-D3(BJ)": -1.08, "rev-vdW-DF2": -0.79, "RPBE": 0.15, "ωB97M-V": -0.96}], "agreement": {"margin": 0.03, "all methods but RPBE": {"on_each_member's_sign": {"agree": 5, "disagree": 0}, "on_each_pair's_order": {"agree": 8, "disagree": 1, "too_close_to_tell": 1}}, "all methods": {"on_each_member's_sign": {"agree": 1, "disagree": 3, "too_close_to_tell": 1}, "on_each_pair's_order": {"agree": 8, "disagree": 1, "too_close_to_tell": 1}}, "HSE06-D3(BJ) against r²SCAN+rVV10": {"on_each_member's_sign": {"agree": 5, "disagree": 0}, "on_each_pair's_order": {"agree": 8, "disagree": 1, "too_close_to_tell": 1}, "mean_difference": -0.124, "mean_absolute_difference_as_percent_of_the_mean_size": 23.9, "mean_absolute_difference_in_changes_between_members_as_percent_of_their_mean_size": 44.6}, "rev-vdW-DF2 against r²SCAN+rVV10": {"on_each_member's_sign": {"agree": 5, "disagree": 0}, "on_each_pair's_order": {"agree": 9, "disagree": 0, "too_close_to_tell": 1}, "mean_difference": -0.006, "mean_absolute_difference_as_percent_of_the_mean_size": 7.6, "mean_absolute_difference_in_changes_between_members_as_percent_of_their_mean_size": 21.7}, "ωB97M-V against r²SCAN+rVV10": {"on_each_member's_sign": {"agree": 2, "disagree": 0}, "on_each_pair's_order": {"agree": 1, "disagree": 0}, "mean_difference": -0.235, "mean_absolute_difference_as_percent_of_the_mean_size": 19.4, "mean_absolute_difference_in_changes_between_members_as_percent_of_their_mean_size": 56.5}, "RPBE against r²SCAN+rVV10": {"on_each_member's_sign": {"agree": 1, "disagree": 3, "too_close_to_tell": 1}, "on_each_pair's_order": {"agree": 9, "disagree": 0, "too_close_to_tell": 1}, "mean_difference": 0.898, "mean_absolute_difference_as_percent_of_the_mean_size": 103.2, "mean_absolute_difference_in_changes_between_members_as_percent_of_their_mean_size": 37.6}}}, {"quantity": "the reaction energy, in eV", "methods_and_checks": ["Plane-wave PAW DFT on slabs in the DFT code, with no zero-point terms. A learned potential proposed the structures, r²SCAN+rVV10 converged them, and any other method is a single point on those. This sort of step missed our check against measurements. Against 3 measured activation energies of hydrides' and HCl's sticking on Si(001) and Ge(001), with zero-point terms added and the lowest of our mechanisms for each, r²SCAN+rVV10 was off by 0.33 eV on average (98% of their mean size), and too low in each. On the same structures the error was 0.26 eV (77%) in HSE06-D3(BJ), 0.21 eV (62%) in rev-vdW-DF2, 0.19 eV (57%) in RPBE. An apparent activation energy of sticking is only a rough measure of the saddle's energy from the gas. RPBE has no dispersion term, so can put a state that dispersion binds, as it does a large adsorbed molecule, far too high. The methods' agreement is therefore also counted without it."], "members": [{"member": "(000-1) with bilayer steps, at two neighbouring atoms of a step's edge (bare Si and bare Si)", "note": "Its own record lists a doubt. The program warned of one of its states in RPBE.", "r²SCAN+rVV10": -2.92, "HSE06-D3(BJ)": -3.32, "rev-vdW-DF2": -2.92, "RPBE": -1.8, "ωB97M-V": -3.44}, {"member": "(000-1), at two neighbouring top atoms (bare C and bare C)", "note": "Its own record lists a doubt. One of its states has partly filled levels, and so no true spin state.", "r²SCAN+rVV10": -4.1, "HSE06-D3(BJ)": -4.53, "rev-vdW-DF2": -4.2, "RPBE": -2.92}, {"member": "(0001) with bilayer steps, at two neighbouring atoms of a step's edge (bare C and bare C)", "note": "Its own record lists a doubt.", "r²SCAN+rVV10": -3.18, "HSE06-D3(BJ)": -3.68, "rev-vdW-DF2": -3.3, "RPBE": -1.95}, {"member": "(0001), at two neighbouring top atoms (bare Si and bare Si)", "note": "Its own record lists a doubt.", "r²SCAN+rVV10": -3.29, "HSE06-D3(BJ)": -3.71, "rev-vdW-DF2": -3.29, "RPBE": -2.18}, {"member": "(11-20), at two bonded surface atoms (bare Si and bare C)", "r²SCAN+rVV10": -3.3, "HSE06-D3(BJ)": -3.57, "rev-vdW-DF2": -3.07, "RPBE": -1.84, "ωB97M-V": -3.46}], "agreement": {"margin": 0.03, "all methods but RPBE": {"on_each_member's_sign": {"agree": 5, "disagree": 0}, "on_each_pair's_order": {"agree": 6, "disagree": 1, "too_close_to_tell": 3}}, "all methods": {"on_each_member's_sign": {"agree": 5, "disagree": 0}, "on_each_pair's_order": {"agree": 6, "disagree": 1, "too_close_to_tell": 3}}, "HSE06-D3(BJ) against r²SCAN+rVV10": {"on_each_member's_sign": {"agree": 5, "disagree": 0}, "on_each_pair's_order": {"agree": 7, "disagree": 1, "too_close_to_tell": 2}, "mean_difference": -0.404, "mean_absolute_difference_as_percent_of_the_mean_size": 12.0, "mean_absolute_difference_in_changes_between_members_as_percent_of_their_mean_size": 19.8}, "rev-vdW-DF2 against r²SCAN+rVV10": {"on_each_member's_sign": {"agree": 5, "disagree": 0}, "on_each_pair's_order": {"agree": 7, "disagree": 1, "too_close_to_tell": 2}, "mean_difference": 0.002, "mean_absolute_difference_as_percent_of_the_mean_size": 2.7, "mean_absolute_difference_in_changes_between_members_as_percent_of_their_mean_size": 32.3}, "ωB97M-V against r²SCAN+rVV10": {"on_each_member's_sign": {"agree": 2, "disagree": 0}, "on_each_pair's_order": {"agree": 0, "disagree": 0, "too_close_to_tell": 1}, "mean_difference": -0.34, "mean_absolute_difference_as_percent_of_the_mean_size": 10.9, "mean_absolute_difference_in_changes_between_members_as_percent_of_their_mean_size": 94.7}, "RPBE against r²SCAN+rVV10": {"on_each_member's_sign": {"agree": 5, "disagree": 0}, "on_each_pair's_order": {"agree": 8, "disagree": 1, "too_close_to_tell": 1}, "mean_difference": 1.22, "mean_absolute_difference_as_percent_of_the_mean_size": 36.3, "mean_absolute_difference_in_changes_between_members_as_percent_of_their_mean_size": 32.7}}}]}